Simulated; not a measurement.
{"formula": "Ba3P4O13", "space_group": "P-1", "property": "infrared spectrum", "method": {"name": "r²SCAN, from the harmonic vibrations at Γ and the Born charges", "program": "dft", "known_error": "In our tests of r²SCAN on 200 measured infrared and Raman lines of 41 crystals, half of the frequencies were within 1.6% and nine in ten within 7%, soft ones worst, but no intensity was compared with a measurement."}, "notes": ["By symmetry, the optical modes are 57Ag, seen in Raman spectra alone; and 60Au, seen in infrared spectra alone.", "Only a few kinds of bond are examined in naming a mode's motion, so it may also stretch others.", "The lines are at their harmonic, transverse frequencies. Stability away from Γ wasn't calculated. Intensities are areas, averaged over directions and for a mole of the formula as it's written. A relative one has the largest as 100, and is null where symmetry forbids the line. Only the main shares of the kinetic energy are given.", "The remaining notes are on the crystal's structure and ground state.", "The gap in r²SCAN is typically 20 to 30% too narrow, by our tests."], "values": {"infrared_active_lines": 60, "strongest_line_cm-1": 1077, "its_intensity_km_per_mol": 1966, "total_intensity_km_per_mol": 13081, "highest_polar_longitudinal_frequency_cm-1": 1265, "lines": [{"frequency_cm-1": 29, "symmetry": "Au", "relative_intensity": 2, "raman_active": false, "kinetic_energy": "Ba 53%, O 44%"}, {"frequency_cm-1": 47, "symmetry": "Au", "relative_intensity": 0, "raman_active": false, "kinetic_energy": "Ba 81%"}, {"frequency_cm-1": 49, "symmetry": "Ag", "relative_intensity": null, "raman_active": true, "kinetic_energy": "Ba 57%, O 28%, P 15%"}, {"frequency_cm-1": 58, "symmetry": "Ag", "relative_intensity": null, "raman_active": true, "kinetic_energy": "Ba 55%, O 34%"}, {"frequency_cm-1": 58, "symmetry": "Au", "relative_intensity": 0, "raman_active": false, "kinetic_energy": "Ba 72%, O 25%"}, {"frequency_cm-1": 70, "symmetry": "Ag", "relative_intensity": null, "raman_active": true, "kinetic_energy": "Ba 79%"}, {"frequency_cm-1": 78, "symmetry": "Au", "relative_intensity": 0, "raman_active": false, "kinetic_energy": "Ba 78%, O 17%"}, {"frequency_cm-1": 84, "symmetry": "Ag", "relative_intensity": null, "raman_active": true, "kinetic_energy": "O 47%, Ba 40%"}, {"frequency_cm-1": 85, "symmetry": "Au", "relative_intensity": 0, "raman_active": false, "kinetic_energy": "Ba 82%"}, {"frequency_cm-1": 90, "symmetry": "Au", "relative_intensity": 0, "raman_active": false, "kinetic_energy": "Ba 66%, O 31%"}, {"frequency_cm-1": 91, "symmetry": "Ag", "relative_intensity": null, "raman_active": true, "kinetic_energy": "Ba 65%, O 26%"}, {"frequency_cm-1": 91, "symmetry": "Ag", "relative_intensity": null, "raman_active": true, "kinetic_energy": "O 43%, Ba 36%, P 21%"}, {"frequency_cm-1": 93, "symmetry": "Au", "relative_intensity": 4, "raman_active": false, "kinetic_energy": "Ba 55%, O 32%"}, {"frequency_cm-1": 99, "symmetry": "Ag", "relative_intensity": null, "raman_active": true, "kinetic_energy": "Ba 68%, O 23%"}, {"frequency_cm-1": 100, "symmetry": "Au", "relative_intensity": 3, "raman_active": false, "kinetic_energy": "Ba 47%, O 37%, P 16%"}, {"frequency_cm-1": 101, "symmetry": "Au", "relative_intensity": 1, "raman_active": false, "kinetic_energy": "Ba 72%, O 21%"}, {"frequency_cm-1": 107, "symmetry": "Ag", "relative_intensity": null, "raman_active": true, "kinetic_energy": "Ba 60%, O 28%"}, {"frequency_cm-1": 113, "symmetry": "Au", "relative_intensity": 1, "raman_active": false, "kinetic_energy": "Ba 48%, O 41%"}, {"frequency_cm-1": 114, "symmetry": "Ag", "relative_intensity": null, "raman_active": true, "kinetic_energy": "O 62%, Ba 22%, P 16%"}, {"frequency_cm-1": 116, "symmetry": "Au", "relative_intensity": 2, "raman_active": false, "kinetic_energy": "Ba 63%, O 26%"}, {"frequency_cm-1": 121, "symmetry": "Au", "relative_intensity": 5, "raman_active": false, "kinetic_energy": "Ba 54%, O 35%"}, {"frequency_cm-1": 125, "symmetry": "Ag", "relative_intensity": null, "raman_active": true, "kinetic_energy": "O 60%, Ba 23%, P 17%"}, {"frequency_cm-1": 126, "symmetry": "Ag", "relative_intensity": null, "raman_active": true, "kinetic_energy": "O 77%", "motion": "bends P₄O₁₃ groups"}, {"frequency_cm-1": 131, "symmetry": "Au", "relative_intensity": 0, "raman_active": false, "kinetic_energy": "O 73%", "motion": "bends P₄O₁₃ groups"}, {"frequency_cm-1": 134, "symmetry": "Ag", "relative_intensity": null, "raman_active": true, "kinetic_energy": "O 61%, Ba 25%"}, {"frequency_cm-1": 138, "symmetry": "Au", "relative_intensity": 3, "raman_active": false, "kinetic_energy": "Ba 62%, O 33%"}, {"frequency_cm-1": 141, "symmetry": "Au", "relative_intensity": 6, "raman_active": false, "kinetic_energy": "O 58%, Ba 30%"}, {"frequency_cm-1": 141, "symmetry": "Ag", "relative_intensity": null, "raman_active": true, "kinetic_energy": "O 72%", "motion": "bends P₄O₁₃ groups"}, {"frequency_cm-1": 144, "symmetry": "Au", "relative_intensity": 0, "raman_active": false, "kinetic_energy": "O 62%, Ba 28%"}, {"frequency_cm-1": 149, "symmetry": "Ag", "relative_intensity": null, "raman_active": true, "kinetic_energy": "O 75%", "motion": "bends P₄O₁₃ groups"}, {"frequency_cm-1": 151, "symmetry": "Au", "relative_intensity": 5, "raman_active": false, "kinetic_energy": "O 66%, Ba 21%"}, {"frequency_cm-1": 152, "symmetry": "Ag", "relative_intensity": null, "raman_active": true, "kinetic_energy": "O 70%, P 25%"}, {"frequency_cm-1": 158, "symmetry": "Au", "relative_intensity": 4, "raman_active": false, "kinetic_energy": "O 66%, P 18%, Ba 16%"}, {"frequency_cm-1": 167, "symmetry": "Au", "relative_intensity": 3, "raman_active": false, "kinetic_energy": "O 66%, Ba 20%"}, {"frequency_cm-1": 167, "symmetry": "Ag", "relative_intensity": null, "raman_active": true, "kinetic_energy": "O 76%, P 19%", "motion": "bends P₄O₁₃ groups"}, {"frequency_cm-1": 169, "symmetry": "Au", "relative_intensity": 7, "raman_active": false, "kinetic_energy": "O 67%, Ba 20%", "motion": "bends P₄O₁₃ groups"}, {"frequency_cm-1": 173, "symmetry": "Ag", "relative_intensity": null, "raman_active": true, "kinetic_energy": "O 84%", "motion": "bends P₄O₁₃ groups"}, {"frequency_cm-1": 186, "symmetry": "Au", "relative_intensity": 12, "raman_active": false, "kinetic_energy": "O 65%, Ba 20%, P 15%", "motion": "bends P₄O₁₃ groups"}, {"frequency_cm-1": 186, "symmetry": "Ag", "relative_intensity": null, "raman_active": true, "kinetic_energy": "O 81%", "motion": "bends P₄O₁₃ groups"}, {"frequency_cm-1": 188, "symmetry": "Ag", "relative_intensity": null, "raman_active": true, "kinetic_energy": "O 83%", "motion": "bends P₄O₁₃ groups"}, {"frequency_cm-1": 190, "symmetry": "Au", "relative_intensity": 4, "raman_active": false, "kinetic_energy": "O 85%", "motion": "bends P₄O₁₃ groups"}, {"frequency_cm-1": 197, "symmetry": "Au", "relative_intensity": 0, "raman_active": false, "kinetic_energy": "O 66%, P 20%", "motion": "bends P₄O₁₃ groups"}, {"frequency_cm-1": 202, "symmetry": "Ag", "relative_intensity": null, "raman_active": true, "kinetic_energy": "O 73%, P 20%", "motion": "bends P₄O₁₃ groups"}, {"frequency_cm-1": 204, "symmetry": "Au", "relative_intensity": 0, "raman_active": false, "kinetic_energy": "O 84%", "motion": "bends P₄O₁₃ groups"}, {"frequency_cm-1": 208, "symmetry": "Ag", "relative_intensity": null, "raman_active": true, "kinetic_energy": "O 87%", "motion": "bends P₄O₁₃ groups"}, {"frequency_cm-1": 266, "symmetry": "Ag", "relative_intensity": null, "raman_active": true, "kinetic_energy": "O 92%", "motion": "bends P₄O₁₃ groups"}, {"frequency_cm-1": 266, "symmetry": "Au", "relative_intensity": 0, "raman_active": false, "kinetic_energy": "O 91%", "motion": "bends P₄O₁₃ groups"}, {"frequency_cm-1": 305, "symmetry": "Au", "relative_intensity": 0, "raman_active": false, "kinetic_energy": "O 94%", "motion": "bends P₄O₁₃ groups"}, {"frequency_cm-1": 306, "symmetry": "Ag", "relative_intensity": null, "raman_active": true, "kinetic_energy": "O 95%", "motion": "bends P₄O₁₃ groups"}, {"frequency_cm-1": 309, "symmetry": "Au", "relative_intensity": 0, "raman_active": false, "kinetic_energy": "O 94%", "motion": "bends P₄O₁₃ groups"}, {"frequency_cm-1": 312, "symmetry": "Ag", "relative_intensity": null, "raman_active": true, "kinetic_energy": "O 93%", "motion": "bends P₄O₁₃ groups"}, {"frequency_cm-1": 325, "symmetry": "Au", "relative_intensity": 0, "raman_active": false, "kinetic_energy": "O 92%", "motion": "bends P₄O₁₃ groups"}, {"frequency_cm-1": 328, "symmetry": "Ag", "relative_intensity": null, "raman_active": true, "kinetic_energy": "O 91%", "motion": "bends P₄O₁₃ groups"}, {"frequency_cm-1": 337, "symmetry": "Au", "relative_intensity": 0, "raman_active": false, "kinetic_energy": "O 90%", "motion": "bends P₄O₁₃ groups"}, {"frequency_cm-1": 339, "symmetry": "Ag", "relative_intensity": null, "raman_active": true, "kinetic_energy": "O 89%", "motion": "bends P₄O₁₃ groups"}, {"frequency_cm-1": 343, "symmetry": "Au", "relative_intensity": 0, "raman_active": false, "kinetic_energy": "O 88%", "motion": "bends P₄O₁₃ groups"}, {"frequency_cm-1": 346, "symmetry": "Au", "relative_intensity": 1, "raman_active": false, "kinetic_energy": "O 84%, P 15%", "motion": "bends P₄O₁₃ groups"}, {"frequency_cm-1": 348, "symmetry": "Ag", "relative_intensity": null, "raman_active": true, "kinetic_energy": "O 85%, P 15%", "motion": "bends P₄O₁₃ groups"}, {"frequency_cm-1": 352, "symmetry": "Ag", "relative_intensity": null, "raman_active": true, "kinetic_energy": "O 87%", "motion": "bends P₄O₁₃ groups"}, {"frequency_cm-1": 369, "symmetry": "Au", "relative_intensity": 0, "raman_active": false, "kinetic_energy": "O 81%, P 19%", "motion": "bends P₄O₁₃ groups"}, {"frequency_cm-1": 371, "symmetry": "Ag", "relative_intensity": null, "raman_active": true, "kinetic_energy": "O 79%, P 21%", "motion": "bends P₄O₁₃ groups"}, {"frequency_cm-1": 431, "symmetry": "Au", "relative_intensity": 3, "raman_active": false, "kinetic_energy": "O 97%", "motion": "bends P₄O₁₃ groups"}, {"frequency_cm-1": 432, "symmetry": "Au", "relative_intensity": 0, "raman_active": false, "kinetic_energy": "O 90%", "motion": "bends P₄O₁₃ groups"}, {"frequency_cm-1": 433, "symmetry": "Ag", "relative_intensity": null, "raman_active": true, "kinetic_energy": "O 99%", "motion": "bends P₄O₁₃ groups"}, {"frequency_cm-1": 438, "symmetry": "Ag", "relative_intensity": null, "raman_active": true, "kinetic_energy": "O 89%", "motion": "bends P₄O₁₃ groups"}, {"frequency_cm-1": 466, "symmetry": "Au", "relative_intensity": 21, "raman_active": false, "kinetic_energy": "O 76%, P 24%", "motion": "bends P₄O₁₃ groups"}, {"frequency_cm-1": 480, "symmetry": "Ag", "relative_intensity": null, "raman_active": true, "kinetic_energy": "O 81%, P 19%", "motion": "bends P₄O₁₃ groups"}, {"frequency_cm-1": 483, "symmetry": "Ag", "relative_intensity": null, "raman_active": true, "kinetic_energy": "O 81%, P 19%", "motion": "bends P₄O₁₃ groups"}, {"frequency_cm-1": 484, "symmetry": "Au", "relative_intensity": 0, "raman_active": false, "kinetic_energy": "O 80%, P 20%", "motion": "bends P₄O₁₃ groups"}, {"frequency_cm-1": 495, "symmetry": "Au", "relative_intensity": 24, "raman_active": false, "kinetic_energy": "O 67%, P 33%", "motion": "bends P₄O₁₃ groups"}, {"frequency_cm-1": 499, "symmetry": "Ag", "relative_intensity": null, "raman_active": true, "kinetic_energy": "O 70%, P 30%", "motion": "bends P₄O₁₃ groups"}, {"frequency_cm-1": 501, "symmetry": "Au", "relative_intensity": 27, "raman_active": false, "kinetic_energy": "O 74%, P 26%", "motion": "bends P₄O₁₃ groups"}, {"frequency_cm-1": 506, "symmetry": "Ag", "relative_intensity": null, "raman_active": true, "kinetic_energy": "O 72%, P 28%", "motion": "bends P₄O₁₃ groups"}, {"frequency_cm-1": 516, "symmetry": "Ag", "relative_intensity": null, "raman_active": true, "kinetic_energy": "O 71%, P 29%", "motion": "bends P₄O₁₃ groups"}, {"frequency_cm-1": 518, "symmetry": "Au", "relative_intensity": 15, "raman_active": false, "kinetic_energy": "O 70%, P 30%", "motion": "bends P₄O₁₃ groups"}, {"frequency_cm-1": 525, "symmetry": "Au", "relative_intensity": 0, "raman_active": false, "kinetic_energy": "O 65%, P 35%", "motion": "bends P₄O₁₃ groups"}, {"frequency_cm-1": 526, "symmetry": "Ag", "relative_intensity": null, "raman_active": true, "kinetic_energy": "O 67%, P 32%", "motion": "bends P₄O₁₃ groups"}, {"frequency_cm-1": 543, "symmetry": "Au", "relative_intensity": 4, "raman_active": false, "kinetic_energy": "O 77%, P 23%", "motion": "bends P₄O₁₃ groups"}, {"frequency_cm-1": 552, "symmetry": "Au", "relative_intensity": 9, "raman_active": false, "kinetic_energy": "O 79%, P 21%", "motion": "bends P₄O₁₃ groups"}, {"frequency_cm-1": 553, "symmetry": "Ag", "relative_intensity": null, "raman_active": true, "kinetic_energy": "O 75%, P 25%", "motion": "bends P₄O₁₃ groups"}, {"frequency_cm-1": 561, "symmetry": "Ag", "relative_intensity": null, "raman_active": true, "kinetic_energy": "O 81%, P 19%", "motion": "bends P₄O₁₃ groups"}, {"frequency_cm-1": 572, "symmetry": "Au", "relative_intensity": 1, "raman_active": false, "kinetic_energy": "O 78%, P 22%", "motion": "bends P₄O₁₃ groups"}, {"frequency_cm-1": 574, "symmetry": "Ag", "relative_intensity": null, "raman_active": true, "kinetic_energy": "O 79%, P 21%", "motion": "bends P₄O₁₃ groups"}, {"frequency_cm-1": 590, "symmetry": "Au", "relative_intensity": 2, "raman_active": false, "kinetic_energy": "O 79%, P 21%", "motion": "bends P₄O₁₃ groups"}, {"frequency_cm-1": 592, "symmetry": "Ag", "relative_intensity": null, "raman_active": true, "kinetic_energy": "O 79%, P 21%", "motion": "bends P₄O₁₃ groups"}, {"frequency_cm-1": 651, "symmetry": "Au", "relative_intensity": 2, "raman_active": false, "kinetic_energy": "P 53%, O 47%", "motion": "stretches P–O"}, {"frequency_cm-1": 654, "symmetry": "Ag", "relative_intensity": null, "raman_active": true, "kinetic_energy": "P 53%, O 47%", "motion": "stretches P–O"}, {"frequency_cm-1": 713, "symmetry": "Au", "relative_intensity": 25, "raman_active": false, "kinetic_energy": "P 50%, O 50%", "motion": "stretches P–O"}, {"frequency_cm-1": 726, "symmetry": "Ag", "relative_intensity": null, "raman_active": true, "kinetic_energy": "O 52%, P 48%", "motion": "stretches P–O"}, {"frequency_cm-1": 764, "symmetry": "Au", "relative_intensity": 3, "raman_active": false, "kinetic_energy": "P 58%, O 42%", "motion": "stretches P–O"}, {"frequency_cm-1": 772, "symmetry": "Ag", "relative_intensity": null, "raman_active": true, "kinetic_energy": "P 59%, O 41%", "motion": "stretches P–O"}, {"frequency_cm-1": 893, "symmetry": "Ag", "relative_intensity": null, "raman_active": true, "kinetic_energy": "O 84%, P 16%", "motion": "stretches P–O antisymmetrically"}, {"frequency_cm-1": 898, "symmetry": "Au", "relative_intensity": 72, "raman_active": false, "kinetic_energy": "O 84%, P 16%", "motion": "stretches P–O antisymmetrically"}, {"frequency_cm-1": 944, "symmetry": "Au", "relative_intensity": 11, "raman_active": false, "kinetic_energy": "O 80%, P 20%", "motion": "stretches P–O"}, {"frequency_cm-1": 945, "symmetry": "Ag", "relative_intensity": null, "raman_active": true, "kinetic_energy": "O 79%, P 21%", "motion": "stretches P–O"}, {"frequency_cm-1": 996, "symmetry": "Au", "relative_intensity": 15, "raman_active": false, "kinetic_energy": "O 89%", "motion": "stretches P–O"}, {"frequency_cm-1": 999, "symmetry": "Ag", "relative_intensity": null, "raman_active": true, "kinetic_energy": "O 92%", "motion": "stretches P–O"}, {"frequency_cm-1": 1010, "symmetry": "Au", "relative_intensity": 7, "raman_active": false, "kinetic_energy": "O 89%", "motion": "stretches P–O"}, {"frequency_cm-1": 1010, "symmetry": "Ag", "relative_intensity": null, "raman_active": true, "kinetic_energy": "O 89%", "motion": "stretches P–O"}, {"frequency_cm-1": 1035, "symmetry": "Au", "relative_intensity": 56, "raman_active": false, "kinetic_energy": "O 85%", "motion": "stretches P–O"}, {"frequency_cm-1": 1045, "symmetry": "Ag", "relative_intensity": null, "raman_active": true, "kinetic_energy": "O 78%, P 22%", "motion": "stretches P–O"}, {"frequency_cm-1": 1077, "symmetry": "Au", "relative_intensity": 100, "raman_active": false, "kinetic_energy": "O 59%, P 41%", "motion": "stretches P–O antisymmetrically"}, {"frequency_cm-1": 1086, "symmetry": "Ag", "relative_intensity": null, "raman_active": true, "kinetic_energy": "O 71%, P 29%", "motion": "stretches P–O"}, {"frequency_cm-1": 1089, "symmetry": "Ag", "relative_intensity": null, "raman_active": true, "kinetic_energy": "O 57%, P 43%", "motion": "stretches P–O antisymmetrically"}, {"frequency_cm-1": 1091, "symmetry": "Au", "relative_intensity": 13, "raman_active": false, "kinetic_energy": "O 72%, P 28%", "motion": "stretches P–O"}, {"frequency_cm-1": 1101, "symmetry": "Au", "relative_intensity": 2, "raman_active": false, "kinetic_energy": "O 59%, P 41%", "motion": "stretches P–O antisymmetrically"}, {"frequency_cm-1": 1103, "symmetry": "Ag", "relative_intensity": null, "raman_active": true, "kinetic_energy": "O 64%, P 36%", "motion": "stretches P–O"}, {"frequency_cm-1": 1123, "symmetry": "Ag", "relative_intensity": null, "raman_active": true, "kinetic_energy": "O 70%, P 30%", "motion": "stretches P–O symmetrically"}, {"frequency_cm-1": 1126, "symmetry": "Au", "relative_intensity": 0, "raman_active": false, "kinetic_energy": "O 68%, P 32%", "motion": "stretches P–O"}, {"frequency_cm-1": 1138, "symmetry": "Au", "relative_intensity": 58, "raman_active": false, "kinetic_energy": "O 56%, P 44%", "motion": "stretches P–O antisymmetrically"}, {"frequency_cm-1": 1146, "symmetry": "Ag", "relative_intensity": null, "raman_active": true, "kinetic_energy": "O 55%, P 45%", "motion": "stretches P–O antisymmetrically"}, {"frequency_cm-1": 1150, "symmetry": "Au", "relative_intensity": 39, "raman_active": false, "kinetic_energy": "O 56%, P 44%", "motion": "stretches P–O antisymmetrically"}, {"frequency_cm-1": 1164, "symmetry": "Ag", "relative_intensity": null, "raman_active": true, "kinetic_energy": "O 55%, P 45%", "motion": "stretches P–O antisymmetrically"}, {"frequency_cm-1": 1213, "symmetry": "Au", "relative_intensity": 79, "raman_active": false, "kinetic_energy": "O 54%, P 46%", "motion": "stretches P–O antisymmetrically"}, {"frequency_cm-1": 1214, "symmetry": "Ag", "relative_intensity": null, "raman_active": true, "kinetic_energy": "O 55%, P 45%", "motion": "stretches P–O antisymmetrically"}, {"frequency_cm-1": 1221, "symmetry": "Ag", "relative_intensity": null, "raman_active": true, "kinetic_energy": "O 55%, P 45%", "motion": "stretches P–O antisymmetrically"}, {"frequency_cm-1": 1232, "symmetry": "Au", "relative_intensity": 1, "raman_active": false, "kinetic_energy": "O 55%, P 45%", "motion": "stretches P–O antisymmetrically"}]}, "structure": {"cell": {"a": 7.592, "b": 8.655, "c": 10.611, "alpha": 108.08, "beta": 104.58, "gamma": 102.47}, "sites": [["Ba", "1a", 0, 0, 0], ["Ba", "1f", 0.5, 0, 0.5], ["Ba", "2i", 0.1327, 0.221, 0.7287], ["Ba", "2i", 0.3492, 0.7695, 0.7707], ["P", "2i", 0.1626, 0.5413, 0.366], ["P", "2i", 0.1741, 0.2047, 0.3641], ["P", "2i", 0.3418, 0.8191, 0.1453], ["P", "2i", 0.3481, 0.4802, 0.1355], ["O", "2i", 0.0314, 0.8847, 0.7408], ["O", "2i", 0.0383, 0.5155, 0.7338], ["O", "2i", 0.1925, 0.4091, 0.439], ["O", "2i", 0.2021, 0.8363, 0.224], ["O", "2i", 0.2051, 0.1439, 0.4851], ["O", "2i", 0.2153, 0.3074, 0.0318], ["O", "2i", 0.2303, 0.715, 0.483], ["O", "2i", 0.3011, 0.6136, 0.0688], ["O", "2i", 0.3112, 0.5418, 0.283], ["O", "2i", 0.3114, 0.8841, 0.0267], ["O", "2i", 0.3245, 0.2027, 0.2947], ["O", "2i", 0.4421, 0.4983, 0.8221], ["O", "2i", 0.4489, 0.1035, 0.7558]], "relaxed_in": "r²SCAN", "starting_structure": "a measured one from the Crystallography Open Database"}, "ground_state": {"method": "r²SCAN", "program": "dft", "energy_above_hull_meV_per_atom": 1, "magnetic_order": "none"}, "notes_on_the_results": {"notes": ["The Born charges, as means over directions and each element's atoms, are 2.73 for Ba, 3.47 for P and −1.70 for O. A line's dipole needn't follow from the mean Born charges, since their principal values run from −3.44 to −0.91 for O."]}, "run_times": {"this_property": ["r²SCAN DFPT Γ-point phonons, permittivity and Born charges with their ground state (40 atoms, 18 k-points, further k-points of its own for the field's response): 2.6 min on 16 vCPUs (AMD EPYC)."]}}